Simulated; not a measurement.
{"formula": "Ba3MgTa2O9", "space_group": "P-3m1", "property": "point defect", "of": {"defect": "La on Ba's site", "site": ["Ba", "1a", 0, 0, 0]}, "method": {"name": "DD-RSH-CAM supercell at one k-point, with the atoms held where r²SCAN left them after a search in PBEsol, and corrected for its size", "program": "VASP 6.6.1, with our DFT code for the band gap and the permittivities, and pydefect 0.10.1 for the correction", "known_error": "Seventeen donors' levels were 0.19 eV from measured ones on average, but the six deeper than 0.1 eV were 0.4 off and the worst 1.7."}, "notes": ["Charges from +1 to −1 were calculated, in a supercell of 90 atoms whose images lie 10.0 Å apart. There, at one mean-value k-point, away from Γ, VASP relaxed eleven defect structures with PBEsol, and then, with r²SCAN, the best at each charge that the defect held. A relaxation stops, often at its first step in the second functional, once it is predicted to gain under 4 meV more in the first or 8 meV in the second, and that gain is counted. One that runs out of steps may have up to 50 meV left. The size correction (after Kumagai and Oba) uses a static permittivity of 23 to 30 by axis. Of two sites it is on the one that is lowest at a charge of +1, by 0.04 eV in PBEsol. Its other charges were started only there, and on another site its levels may differ.", "Only the nearest neighbours are listed, so longer bonds may be left out.", "The remaining notes are on the crystal's structure and ground state.", "In a wide-gap oxide of Ti, V, Nb, Ta, Mo or W, the gap in r²SCAN is typically 0 to 15% below the measured edge of absorption, by our tests."], "caution": "Some of these results are doubtful; see the notes after them.", "structure": {"cell": {"a": 5.781, "c": 7.103}, "sites": [["Ba", "1a", 0, 0, 0], ["Ba", "2d", "1/3", "2/3", 0.3363], ["Mg", "1b", 0, 0, 0.5], ["Ta", "2d", "1/3", "2/3", 0.823], ["O", "3e", 0.5, 0, 0], ["O", "6i", 0.1719, 0.8281, 0.6752]], "relaxed_in": "r²SCAN", "starting_structure": "a measured one from the Crystallography Open Database"}, "values": {"host_band_gap_eV": 6.1, "stable_charges": null, "transition_levels": [{"charges": "+1/0", "above_valence_band_eV": null, "below_conduction_band_eV": null}]}, "ground_state": {"method": "r²SCAN", "program": "our DFT code", "energy_above_hull_meV_per_atom": 0, "magnetic_order": "none"}, "notes_on_the_results": {"notes": ["VASP then ran DD-RSH-CAM on three of the defect's structures and on the perfect cell, with the atoms held. Those are the states that were stable in r²SCAN or might become so, with any other spin that lay lowest in PBEsol but that neither of the two could hold, and the hybrid hasn't tested any other charge. The valence-band top is the perfect cell's highest level, moved by r²SCAN's step from its k-point to the true top, and the gap of 6.1 eV is DD-RSH-CAM's by our DFT code. These values leave out spin–orbit coupling, which narrows the ground state's gap by 0.09 eV. DD-RSH-CAM's share of exact exchange falls from 100% at short range to 24% at long range, which is the inverse of the crystal's electronic permittivity, and is half way between at 0.3 Å. Where a band edge is made of d levels whose shell isn't full, DD-RSH-CAM's gap can be far too wide: by 1 to 3 eV in the monoxides from MnO to NiO (Liu et al., 2020, J. Phys.: Condens. Matter 32, 015502). In our tests it is 0.7 eV too wide in TiO₂, whose shell is empty, and in LiCoO₂, whose cobalt has no moment, it is 6.5 eV where HSE06 gives 4.2.", "The study in r²SCAN has these doubts. At a charge of 0 the electron settles on La, whose empty 4f levels r²SCAN puts too low, so that charge's energy and levels aren't settled. The hybrid ran only on its structures, so a level beside a charge of 0 isn't settled here either.", "As the Fermi level rises through the gap, the defect's charge seems to go from +1 to 0. (+1/0) isn't settled, and came out 5.57 eV above the valence-band top and 0.53 eV below the conduction-band bottom. No negative state was found to be stable in the gap (but no starting structure put a second electron into the first one's distortion).", "Counting from the valence-band top, the study from r²SCAN's energies, in HSE06's gap of 4.9 eV, has (+1/0) at 4.42 eV. That puts (+1/0) 0.44 eV below HSE06's conduction-band bottom. That study's energy at a charge of 0 isn't plain r²SCAN's, whose self-interaction tends to spread a carrier. The trapped electron's energy is taken from its orbital, as calculated in the same structure without that carrier. Not all of that study's levels are settled.", "At a charge of +1, it has 12 O at 2.71 to 2.87 Å, where Ba had 12 O at 2.88 Å. At a charge of 0, with one unpaired electron and 75% of the atoms' spin on six Ta, it has 12 O at 2.71 to 2.87 Å, where Ba had 12 O at 2.88 Å.", "With self-interaction taken out, the study in r²SCAN traps an electron 0.44 eV from the conduction-band bottom, at a charge of 0. Methods can differ by half an eV or more on such a carrier, even on one structure.", "Where La has a partly filled d or f shell, its levels are less sure, since its structures and spins come from semilocal functionals, and a hybrid too can misplace such a shell. At a charge of −1 the extra electrons spread widely from each of the search's usual starting structures that settled in PBEsol, whose conduction band lies too low. So four distorted starting structures were relaxed again at a k-point where that band lies 0.14 eV higher. None gave a settled structure with those electrons localised in the gap. A DX centre isn't ruled out."]}, "run_times": {"this_property": ["Our DFT code, r²SCAN DFPT permittivity and Born charges with their ground state (15 atoms, 4×4×4 k-mesh, further k-points of its own for the field's response): 39 s on 4 vCPUs (AMD EPYC).", "Our DFT code, RPA@r²SCAN dielectric matrix at one q-point with its ground state (15 atoms, 9 k-points, 857 empty bands, 150 eV screening cutoff): 18 s on 16 vCPUs (AMD EPYC).", "Our DFT code, DD-RSH-CAM single point (15 atoms, 36 k-points): 32 s on 16 vCPUs (AMD EPYC).", "Our DFT code, DD-RSH-CAM's screened stand-in single point with band energies (15 atoms, 36 k-points, bands at 1 k-point): 37 s on 16 vCPUs (AMD EPYC).", "Our DFT code, r²SCAN single point (15 atoms, 4×4×4 k-mesh): 9 s on 4 vCPUs (AMD EPYC).", "Our DFT code, HSE06 single point with band energies (15 atoms, 36 k-points, bands at 1 k-point): 26 s on 16 vCPUs (AMD EPYC).", "Our DFT code, r²SCAN single point with band energies (15 atoms, 100 k-points, bands at 4 k-points): 12 s on 4 vCPUs (AMD EPYC).", "Our DFT code, r²SCAN DFPT Γ-point phonons, permittivity and Born charges with their ground state (15 atoms, 4×4×4 k-mesh, further k-points of its own for the field's response): 30 s on 16 vCPUs (AMD EPYC).", "pydefect, finite-size charge corrections, 18 runs: 2 to 5 s each on 4 vCPUs (AMD EPYC), summing to 45 s.", "Its runs, timed or not, include those on the perfect crystal, and the semilocal search for the defect's structures."]}}